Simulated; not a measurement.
{"formula": "Ta2Nb5Au", "space_group": "I4/mmm", "property": "optical response and colour of a metal", "method": {"name": "r²SCAN", "program": "dft", "known_error": "In our tests on 21 metals, its reflectance near 633 nm missed the measured one by 4 percentage points in the median, but by 19 to 28 in copper, TiN and AuAl₂, and in an earlier test by 38 in VN."}, "notes": ["The spectrum is that of independent particles, without local fields or spin–orbit coupling. The free electrons' damping isn't calculated, but taken as 0.1 eV. The transitions between bands are smeared by 0.1 eV, and their lifetimes, which would smooth peaks and dips, are left out.", "A reflectance is a flat surface's at normal incidence, and the colour is that of its mirror reflection in daylight. They and ε are means over polarisations. The film is free-standing and has that mean ε, and the sunlight is AM1.5G. The sphere is far smaller than the wavelength, and a value for a range is a mean over photon energy. The dip is the lowest clear local minimum from 390 to 750 nm, and its place is only rough.", "The lowest plasmon is taken as the first energy at which ε₁ rises through zero with an ε₂ under 2, or under 5 if that zero is sharp. The strongest peak of energy loss can lie far higher. Over 8 eV ε₁ often grazes zero, so the plasmon can be many eV wide, and another zero could have counted. Its energy hasn't been tested against measurement."], "values": {"unscreened_plasma_energy_of_free_electrons_eV": 5.49, "least_unscreened_plasma_energy_over_polarisations_eV": 5.37, "polarisation_of_plasmon_and_onset": "none, as they are those of the mean ε", "lowest_plasmon_eV": 13.53, "interband_onset_eV": null, "reflectance_percent": {"450 nm": 53, "550 nm": 63, "633 nm": 67, "650 nm": 67}, "permittivity_at_633_nm": {"ε1": -12, "ε2": 28}, "dip_in_reflectance": {"wavelength_nm": 420, "reflectance_percent": 53}, "interband_ε2": {"0.5 eV": 102, "0.75 eV": 95, "1 eV": 72, "1.25 eV": 41, "1.5 eV": 29, "2 eV": 27, "3 eV": 18, "5 eV": 13}, "plasmonic_quality_−ε1/ε2_at_633_nm": 0.41, "colour_CIELAB": {"L*": 84, "a*": 2, "b*": 9, "C*": 9}, "sunlight_absorbed_by_an_opaque_piece_percent": 31, "daylight_through_a_10_nm_film_percent": 20, "width_of_hyperbolic_range_eV": 0.0, "absorption_of_a_small_sphere_in_water_um2_per_um3": {"400 to 700 nm": 13, "700 to 1350 nm": 3.2}, "mean_interband_ε2_from_800_to_2500_nm": 67}, "structure": {"cell": {"a": 6.581, "c": 6.561}, "sites": [["Ta", "4c", 0, 0.5, 0], ["Nb", "2a", 0, 0, 0], ["Nb", "8f", 0.25, 0.25, 0.25], ["Au", "2b", 0, 0, 0.5]], "relaxed_in": "r²SCAN", "starting_structure": "a calculated one from the Alexandria database"}, "ground_state": {"method": "r²SCAN", "program": "dft", "energy_above_hull_meV_per_atom": 48, "magnetic_order": "none"}, "notes_on_the_results": {"notes": ["The free electrons' plasma energy is 5.49 eV (5.5 across c and 5.4 along c). With the transitions between bands, the lowest plasmon lies at 13.53 eV, where the mean ε₁ rises through zero and ε₂, with the free electrons' part, is 1.8.", "The mean ε₂ of the transitions between bands is already over 1 at 0.3 eV, the lowest energy that is looked at, so no onset is given. A clear window, in which it stays under 1 just above the plasmon, is looked for only where the plasmon lies under 5 eV.", "The absorption of a small sphere of it in water has no strong, clear peak between 0.5 and 5 eV, but rises to 41 μm² per μm³ by 5 eV. The sphere's plasmon needs ε₁ near −3.5 and a small ε₂.", "From 3.02 eV to 3.08 eV, ε₁ is negative for one polarisation and positive for another. But to count as hyperbolic it has to be larger in size than ε₂ in both, and no such range is 0.05 eV wide. Within that stretch it comes nearest at 3.04 eV, where ε is −0.81 + 19i across c and 0.08 + 18i along c."]}, "run_times": {"this_property": ["r²SCAN single point with independent-particle optics (8 atoms, 8×8×8 k-mesh, 135 bands, k·p interpolation between the k-points): 93 s on 4 vCPUs (AMD EPYC)."]}}